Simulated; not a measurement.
{"formula": "C26H34N2O4", "space_group": "P-1", "property": "spin–orbit splittings at the band edges", "method": {"name": "r²SCAN with spin–orbit coupling", "program": "dft", "known_error": "In our tests on 11 semiconductors with no atom heavier than tellurium, r²SCAN's split-off energies were typically 5% under the measured ones (in Carrier and Wei, arXiv:cond-mat/0403409), while its gaps are usually too narrow, and its spin splittings have had only one test against measurement (Sakano et al., arXiv:1205.3005)."}, "notes": ["The bands, and so the gap, were made self-consistent with spin–orbit coupling, with no atom moved.", "The crystal has an inversion, which with time reversal keeps every level twofold, so no band's spins are split.", "Coordinates of k are in the reciprocal axes of the conventional cell.", "The remaining notes are on the crystal's structure and ground state.", "In a crystal of molecules, the gap in r²SCAN+rVV10 was typically 35 to 45% narrower than by G₀W₀ in our tests."], "values": {"r²SCAN_gap_without_the_coupling_eV": 2.29, "r²SCAN_gap_with_the_coupling_eV": 2.29, "valence_top_at": "Γ", "conduction_bottom_at": "zone-boundary point k = (0, 0.5, 0)", "valence_spin_splitting_meV": 0, "valence_spin_splitting_coefficient_α_eV_Å": 0, "conduction_spin_splitting_meV": 0, "conduction_spin_splitting_coefficient_α_eV_Å": 0}, "structure": {"cell": {"a": 6.727, "b": 9.079, "c": 9.97, "alpha": 110.03, "beta": 106.65, "gamma": 93.18}, "sites": [["C", "2i", 0.0092, 0.2476, 0.3908], ["C", "2i", 0.0638, 0.4495, 0.1939], ["C", "2i", 0.1065, 0.996, 0.3966], ["C", "2i", 0.1223, 0.5071, 0.7769], ["C", "2i", 0.1621, 0.9036, 0.4989], ["C", "2i", 0.1668, 0.6798, 0.6333], ["C", "2i", 0.1977, 0.3637, 0.2533], ["C", "2i", 0.2036, 0.2935, 0.3641], ["C", "2i", 0.2185, 0.5642, 0.6954], ["C", "2i", 0.2886, 0.9535, 0.0722], ["C", "2i", 0.353, 0.826, 0.1346], ["C", "2i", 0.3901, 0.3497, 0.8177], ["C", "2i", 0.4516, 0.2351, 0.8957], ["H", "2i", 0.0066, 0.0833, 0.7126], ["H", "2i", 0.1077, 0.4953, 0.117], ["H", "2i", 0.1486, 0.9944, 0.0966], ["H", "2i", 0.2107, 0.7953, 0.4368], ["H", "2i", 0.2488, 0.0343, 0.3785], ["H", "2i", 0.2219, 0.7263, 0.0873], ["H", "2i", 0.2528, 0.9077, 0.9497], ["H", "2i", 0.2978, 0.9716, 0.6001], ["H", "2i", 0.2906, 0.7132, 0.5942], ["H", "2i", 0.3375, 0.3511, 0.2195], ["H", "2i", 0.3222, 0.1352, 0.8539], ["H", "2i", 0.36, 0.5202, 0.6806], ["H", "2i", 0.3598, 0.292, 0.6958], ["H", "2i", 0.3843, 0.8725, 0.2568], ["H", "2i", 0.4145, 0.0568, 0.1219], ["H", "2i", 0.4818, 0.2929, 1.0173], ["H", "2i", 0.4817, 0.5485, 0.1372], ["O", "2i", 0.2037, 0.4054, 0.8432], ["O", "2i", 0.3761, 0.2653, 0.4307], ["N", "2i", 0.0177, 0.1374, 0.4597]], "relaxed_in": "r²SCAN+rVV10", "starting_structure": "a measured one from the Crystallography Open Database"}, "ground_state": {"method": "r²SCAN+rVV10", "program": "dft", "energy_above_hull_meV_per_atom": 191, "magnetic_order": "none"}, "notes_on_the_results": {"notes": ["Without the coupling, neither edge is a threefold level that lies clear of the other bands, so no split-off energy is given.", "The remaining notes are on the crystal's structure and ground state.", "Its volume ends 6% smaller than in the measured structure from which it began. The calculation leaves out thermal and zero-point expansion."]}, "run_times": {"this_property": ["r²SCAN single point, 2 runs (66 atoms): 8 s (24 k-points) and 18 s (80 k-points) on 16 vCPUs (AMD EPYC).", "r²SCAN single point with band energies, 2 runs (66 atoms, 24 k-points): 12 s (bands at 14 k-points) and 20 s (bands at 76 k-points) on 16 vCPUs (AMD EPYC).", "r²SCAN+SOC single point with band energies (66 atoms, 24 k-points, with a search for the band edges over many further k-points): 36 s on 16 vCPUs (AMD EPYC).", "Together these used 25 vCPU-minutes."]}}